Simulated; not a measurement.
{"material": "monolayer antimonene on Mo(110)", "family": "contacts to monolayer semiconductors", "design": {"channel": "antimonene", "contact": "Mo", "face": null}, "system": "monolayer antimonene on Mo(110)", "channel": "antimonene", "contact": "Mo", "contact_structure": "bcc", "contact_face": "(110)", "method": "One unstrained sheet on a slab of the contact, relaxed in r²SCAN+rVV10 by our DFT code, with 0.1 eV of Gaussian smearing, from a structure that the learned potential PET-MAD had chosen and relaxed. The free sheet's HSE06 band edges, with spin–orbit shifts from r²SCAN in VASP, are placed by the electrostatic potential at the sheet's innermost atoms. The values are the cells' weighted mean.", "check_against_measurements": {"summary": "Against published spectra of 18 monolayers on clean conductors (such as those of Bruix et al.), hole barriers were 0.20 eV off (root mean square, and 0.64 at worst), and the change from one channel to another 0.13 eV off, while three monolayer transistors' electron barriers (Xing et al. and Liu et al.) were 0.16 to 0.63 eV under the calculated ones. The change from one contact to another is much less sure: in those spectra it was 0.23 eV off, no better than predicting no change (0.20), and in devices, mostly of thicker flakes that were calculated as one sheet, it was 0.34 eV off against 0.42, a gain that rests on one laboratory's series, with only 5 of 14 large calculated changes measured at half their size or more. One more measured contact gave no result, as its relaxation didn't settle. A later comparison, with one spectrum each of MoSSe, WSSe, PtTe₂, phosphorene, arsenene and PbI₂ (such as that of Sakano et al.), was worse: their hole barriers were 0.38 eV off (0.73 for phosphorene), and a change of channel 0.41 eV, against 0.73 for predicting none. Beyond those, only the dichalcogenides of Mo and W, PtSe₂, InSe and GaSe were compared. The other properties, the metallic compounds and most of the other contacts weren't.", "properties": {"electron barrier": {"bar": "missed, with an error of 0.23 eV in a change of contact in spectra, against 0.20 for predicting no change, though it met the bar in devices and, over all the spectra, for a change of channel", "least_change_taken_as_resolved": "0.45 eV"}, "hole barrier": {"bar": "missed, with an error of 0.23 eV in a change of contact in spectra, against 0.20 for predicting no change, though it met the bar in devices and, over all the spectra, for a change of channel", "least_change_taken_as_resolved": "0.45 eV"}}, "failed": {"a barrier's change between two contacts, against spectra": "an error in a change of 0.23 eV, against a bar of 0.40 and 0.20 for predicting no change, though it beat that against devices"}}, "limits": "This is an ideal, clean and static contact to an undoped sheet, unlike a metal that is evaporated straight onto one. The free sheet's edges are moved rigidly, which leaves out the contact's screening of the gap and the mixing of their states. Barriers read from transistors can be far lower. Only pure Fe, Co and Ni have spin, and no charge density wave is looked for, though a contact's free top layer can relax into one. The sheet can shift one thin slab's work function by up to about 0.3 eV.", "caution": "Some of these results are doubtful; see the notes after them.", "definitions": "The electron barrier is the sheet's conduction edge less the Fermi level, and the hole barrier the Fermi level less its valence edge. The spacing is between the two facing planes of atoms. The work of separation parts the two without letting either relax.", "free_sheet": {"structure": "buckled honeycomb", "lattice_A": [4.071, 4.071], "ionisation_energy_eV": 4.9, "electron_affinity_eV": 3.431}, "values": {"electron_barrier_eV": 0.834, "hole_barrier_eV": 0.635, "work_function_of_slab_underside_eV": 4.631, "vacuum_level_change_on_adding_sheet_eV": -0.288, "rigid_work_of_separation_J_per_m2": 1.787, "spacing_between_outer_planes_A": 2.52}, "cells": [{"contact_thickness": "4 planes", "contact_strains": [0.0334, -0.0065], "area_A2": 86.1, "weight": 0.5, "values": {"electron_barrier_eV": 0.841, "hole_barrier_eV": 0.628, "work_function_of_slab_underside_eV": 4.613, "vacuum_level_change_on_adding_sheet_eV": -0.26, "rigid_work_of_separation_J_per_m2": 1.802, "spacing_between_outer_planes_A": 2.521}, "largest_force_eV_per_A": 0.039, "structure_from_learned_potential": {"cell_A": [[-8.141, 0.0, 0.0], [2.035, -10.576, 0.0], [0.0, 0.0, 24.802]], "symbols": ["Sb", "Sb", "Sb", "Sb", "Sb", "Sb", "Sb", "Sb", "Sb", "Sb", "Sb", "Sb", "Mo", "Mo", "Mo", "Mo", "Mo", "Mo", "Mo", "Mo", "Mo", "Mo", "Mo", "Mo", "Mo", "Mo", "Mo", "Mo", "Mo", "Mo", "Mo", "Mo", "Mo", "Mo", "Mo", "Mo", "Mo", "Mo", "Mo", "Mo", "Mo", "Mo", "Mo", "Mo", "Mo", "Mo", "Mo", "Mo", "Mo", "Mo", "Mo", "Mo", "Mo", "Mo", "Mo", "Mo", "Mo", "Mo", "Mo", "Mo"], "positions_A": [[-10.637, -17.197, 15.937], [-8.511, -16.019, 17.483], [-12.438, -13.499, 16.15], [-10.375, -12.37, 17.802], [-6.427, -17.032, 15.782], [-4.448, -15.907, 17.676], [-8.451, -13.608, 15.945], [-6.454, -12.417, 17.714], [-10.302, -10.103, 15.958], [-8.281, -8.764, 17.539], [-6.211, -10.034, 16.061], [-4.153, -8.916, 17.717], [-5.444, -0.008, 13.501], [-2.707, 0.003, 13.508], [-0.014, -0.001, 13.452], [-6.283, -2.639, 13.48], [-3.583, -2.657, 13.493], [-0.83, -2.634, 13.508], [-4.408, -5.253, 13.48], [-1.706, -5.282, 13.502], [1.026, -5.254, 13.505], [-5.265, -7.93, 13.528], [-2.55, -7.919, 13.489], [0.159, -7.969, 13.473], [-4.325, -9.254, 11.339], [-1.611, -9.254, 11.339], [1.102, -9.254, 11.339], [-7.208, -1.322, 11.339], [-4.495, -1.322, 11.339], [-1.781, -1.322, 11.339], [-5.343, -3.966, 11.339], [-2.629, -3.966, 11.339], [0.085, -3.966, 11.339], [-6.191, -6.61, 11.339], [-3.477, -6.61, 11.339], [-0.763, -6.61, 11.339], [-5.258, -7.932, 9.106], [-2.544, -7.932, 9.106], [0.17, -7.932, 9.106], [0.0, 0.0, 9.106], [-5.428, 0.0, 9.106], [-2.714, 0.0, 9.106], [-6.276, -2.644, 9.106], [-3.562, -2.644, 9.106], [-0.848, -2.644, 9.106], [1.018, -5.288, 9.106], [-4.41, -5.288, 9.106], [-1.696, -5.288, 9.106], [-6.191, -6.61, 7.0], [-3.477, -6.61, 7.0], [-0.763, -6.61, 7.0], [1.102, -9.254, 7.0], [-4.325, -9.254, 7.0], [-1.611, -9.254, 7.0], [-7.208, -1.322, 7.0], [-4.495, -1.322, 7.0], [-1.781, -1.322, 7.0], [0.085, -3.966, 7.0], [-5.343, -3.966, 7.0], [-2.629, -3.966, 7.0]]}, "structure_after_dft": {"cell_A": [[-8.141, 0.0, 0.0], [2.035, -10.576, 0.0], [0.0, 0.0, 24.802]], "symbols": ["Sb", "Sb", "Sb", "Sb", "Sb", "Sb", "Sb", "Sb", "Sb", "Sb", "Sb", "Sb", "Mo", "Mo", "Mo", "Mo", "Mo", "Mo", "Mo", "Mo", "Mo", "Mo", "Mo", "Mo", "Mo", "Mo", "Mo", "Mo", "Mo", "Mo", "Mo", "Mo", "Mo", "Mo", "Mo", "Mo", "Mo", "Mo", "Mo", "Mo", "Mo", "Mo", "Mo", "Mo", "Mo", "Mo", "Mo", "Mo", "Mo", "Mo", "Mo", "Mo", "Mo", "Mo", "Mo", "Mo", "Mo", "Mo", "Mo", "Mo"], "positions_A": [[-10.827, -17.444, 15.977], [-8.7, -16.185, 17.403], [-12.651, -13.688, 16.139], [-10.606, -12.524, 17.84], [-6.615, -17.324, 15.765], [-4.644, -16.113, 17.612], [-8.644, -13.745, 15.915], [-6.632, -12.648, 17.736], [-10.727, -10.269, 16.07], [-8.658, -9.102, 17.646], [-6.567, -10.277, 16.119], [-4.552, -9.164, 17.875], [-5.421, -0.019, 13.481], [-2.706, -0.009, 13.469], [-0.021, 0.017, 13.469], [-6.292, -2.654, 13.479], [-3.572, -2.674, 13.446], [-0.842, -2.652, 13.498], [-4.408, -5.28, 13.472], [-1.69, -5.281, 13.502], [1.011, -5.262, 13.514], [-5.26, -7.919, 13.486], [-2.528, -7.94, 13.473], [0.171, -7.945, 13.43], [-4.325, -9.254, 11.324], [-1.611, -9.254, 11.324], [1.102, -9.254, 11.324], [-7.208, -1.322, 11.324], [-4.495, -1.322, 11.324], [-1.781, -1.322, 11.324], [-5.343, -3.966, 11.324], [-2.629, -3.966, 11.324], [0.085, -3.966, 11.324], [-6.191, -6.61, 11.324], [-3.477, -6.61, 11.324], [-0.763, -6.61, 11.324], [-5.258, -7.932, 9.108], [-2.544, -7.932, 9.108], [0.17, -7.932, 9.108], [0.0, 0.0, 9.108], [-5.428, 0.0, 9.108], [-2.714, 0.0, 9.108], [-6.276, -2.644, 9.108], [-3.562, -2.644, 9.108], [-0.848, -2.644, 9.108], [1.018, -5.288, 9.108], [-4.41, -5.288, 9.108], [-1.696, -5.288, 9.108], [-6.191, -6.61, 7.006], [-3.477, -6.61, 7.006], [-0.763, -6.61, 7.006], [1.102, -9.254, 7.006], [-4.325, -9.254, 7.006], [-1.611, -9.254, 7.006], [-7.208, -1.322, 7.006], [-4.495, -1.322, 7.006], [-1.781, -1.322, 7.006], [0.085, -3.966, 7.006], [-5.343, -3.966, 7.006], [-2.629, -3.966, 7.006]]}}, {"contact_thickness": "5 planes", "contact_strains": [0.0334, -0.0065], "area_A2": 86.1, "weight": 0.5, "values": {"electron_barrier_eV": 0.827, "hole_barrier_eV": 0.643, "work_function_of_slab_underside_eV": 4.65, "vacuum_level_change_on_adding_sheet_eV": -0.315, "rigid_work_of_separation_J_per_m2": 1.773, "spacing_between_outer_planes_A": 2.518}, "largest_force_eV_per_A": 0.022, "structure_from_learned_potential": {"cell_A": [[-8.141, 0.0, 0.0], [2.035, -10.576, 0.0], [0.0, 0.0, 27.029]], "symbols": ["Sb", "Sb", "Sb", "Sb", "Sb", "Sb", "Sb", "Sb", "Sb", "Sb", "Sb", "Sb", "Mo", "Mo", "Mo", "Mo", "Mo", "Mo", "Mo", "Mo", "Mo", "Mo", "Mo", "Mo", "Mo", "Mo", "Mo", "Mo", "Mo", "Mo", "Mo", "Mo", "Mo", "Mo", "Mo", "Mo", "Mo", "Mo", "Mo", "Mo", "Mo", "Mo", "Mo", "Mo", "Mo", "Mo", "Mo", "Mo", "Mo", "Mo", "Mo", "Mo", "Mo", "Mo", "Mo", "Mo", "Mo", "Mo", "Mo", "Mo", "Mo", "Mo", "Mo", "Mo", "Mo", "Mo", "Mo", "Mo", "Mo", "Mo", "Mo", "Mo"], "positions_A": [[-10.789, -7.382, 18.279], [-8.725, -6.277, 19.936], [-13.044, -3.807, 17.997], [-11.059, -2.689, 19.892], [-6.732, -7.456, 18.176], [-4.714, -6.108, 19.758], [-9.103, -3.977, 18.158], [-6.98, -2.793, 19.706], [-10.906, -0.276, 18.372], [-8.853, 0.861, 20.029], [-6.928, -0.384, 18.166], [-4.928, 0.806, 19.928], [-5.408, 0.011, 15.727], [-2.721, 0.004, 15.701], [-0.02, -0.013, 15.714], [-6.285, -2.636, 15.721], [-3.552, -2.609, 15.725], [-0.845, -2.612, 15.7], [-4.419, -5.327, 15.692], [-1.7, -5.289, 15.75], [1.014, -5.279, 15.709], [-5.249, -7.931, 15.729], [-2.557, -7.934, 15.671], [0.155, -7.942, 15.722], [-4.325, -9.254, 13.555], [-1.611, -9.254, 13.555], [1.102, -9.254, 13.555], [-7.208, -1.322, 13.555], [-4.495, -1.322, 13.555], [-1.781, -1.322, 13.555], [-5.343, -3.966, 13.555], [-2.629, -3.966, 13.555], [0.085, -3.966, 13.555], [-6.191, -6.61, 13.555], [-3.477, -6.61, 13.555], [-0.763, -6.61, 13.555], [-5.258, -7.932, 11.333], [-2.544, -7.932, 11.333], [0.17, -7.932, 11.333], [0.0, 0.0, 11.333], [-5.428, 0.0, 11.333], [-2.714, 0.0, 11.333], [-6.276, -2.644, 11.333], [-3.562, -2.644, 11.333], [-0.848, -2.644, 11.333], [1.018, -5.288, 11.333], [-4.41, -5.288, 11.333], [-1.696, -5.288, 11.333], [-6.191, -6.61, 9.108], [-3.477, -6.61, 9.108], [-0.763, -6.61, 9.108], [1.102, -9.254, 9.108], [-4.325, -9.254, 9.108], [-1.611, -9.254, 9.108], [-7.208, -1.322, 9.108], [-4.495, -1.322, 9.108], [-1.781, -1.322, 9.108], [0.085, -3.966, 9.108], [-5.343, -3.966, 9.108], [-2.629, -3.966, 9.108], [1.018, -5.288, 7.0], [-4.41, -5.288, 7.0], [-1.696, -5.288, 7.0], [0.17, -7.932, 7.0], [-5.258, -7.932, 7.0], [-2.544, -7.932, 7.0], [0.0, 0.0, 7.0], [-5.428, 0.0, 7.0], [-2.714, 0.0, 7.0], [-0.848, -2.644, 7.0], [-6.276, -2.644, 7.0], [-3.562, -2.644, 7.0]]}, "structure_after_dft": {"cell_A": [[-8.141, 0.0, 0.0], [2.035, -10.576, 0.0], [0.0, 0.0, 27.029]], "symbols": ["Sb", "Sb", "Sb", "Sb", "Sb", "Sb", "Sb", "Sb", "Sb", "Sb", "Sb", "Sb", "Mo", "Mo", "Mo", "Mo", "Mo", "Mo", "Mo", "Mo", "Mo", "Mo", "Mo", "Mo", "Mo", "Mo", "Mo", "Mo", "Mo", "Mo", "Mo", "Mo", "Mo", "Mo", "Mo", "Mo", "Mo", "Mo", "Mo", "Mo", "Mo", "Mo", "Mo", "Mo", "Mo", "Mo", "Mo", "Mo", "Mo", "Mo", "Mo", "Mo", "Mo", "Mo", "Mo", "Mo", "Mo", "Mo", "Mo", "Mo", "Mo", "Mo", "Mo", "Mo", "Mo", "Mo", "Mo", "Mo", "Mo", "Mo", "Mo", "Mo"], "positions_A": [[-11.139, -7.67, 18.331], [-9.135, -6.546, 20.083], [-13.225, -4.143, 17.982], [-11.245, -2.935, 19.809], [-7.16, -7.668, 18.288], [-5.088, -6.495, 19.859], [-9.272, -4.276, 18.186], [-7.166, -3.006, 19.631], [-11.118, -0.515, 18.327], [-9.039, 0.61, 19.997], [-7.084, -0.596, 18.097], [-5.098, 0.527, 19.937], [-5.425, -0.008, 15.711], [-2.727, -0.004, 15.677], [-0.011, -0.029, 15.651], [-6.259, -2.632, 15.714], [-3.561, -2.623, 15.722], [-0.846, -2.63, 15.674], [-4.411, -5.3, 15.634], [-1.697, -5.279, 15.694], [1.022, -5.29, 15.681], [-5.254, -7.937, 15.678], [-2.562, -7.915, 15.674], [0.176, -7.952, 15.692], [-4.325, -9.254, 13.542], [-1.611, -9.254, 13.542], [1.102, -9.254, 13.542], [-7.208, -1.322, 13.542], [-4.495, -1.322, 13.542], [-1.781, -1.322, 13.542], [-5.343, -3.966, 13.542], [-2.629, -3.966, 13.542], [0.085, -3.966, 13.542], [-6.191, -6.61, 13.542], [-3.477, -6.61, 13.542], [-0.763, -6.61, 13.542], [-5.258, -7.932, 11.335], [-2.544, -7.932, 11.335], [0.17, -7.932, 11.335], [0.0, 0.0, 11.335], [-5.428, 0.0, 11.335], [-2.714, 0.0, 11.335], [-6.276, -2.644, 11.335], [-3.562, -2.644, 11.335], [-0.848, -2.644, 11.335], [1.018, -5.288, 11.335], [-4.41, -5.288, 11.335], [-1.696, -5.288, 11.335], [-6.191, -6.61, 9.116], [-3.477, -6.61, 9.116], [-0.763, -6.61, 9.116], [1.102, -9.254, 9.116], [-4.325, -9.254, 9.116], [-1.611, -9.254, 9.116], [-7.208, -1.322, 9.116], [-4.495, -1.322, 9.116], [-1.781, -1.322, 9.116], [0.085, -3.966, 9.116], [-5.343, -3.966, 9.116], [-2.629, -3.966, 9.116], [1.018, -5.288, 7.024], [-4.41, -5.288, 7.024], [-1.696, -5.288, 7.024], [0.17, -7.932, 7.024], [-5.258, -7.932, 7.024], [-2.544, -7.932, 7.024], [0.0, 0.0, 7.024], [-5.428, 0.0, 7.024], [-2.714, 0.0, 7.024], [-0.848, -2.644, 7.024], [-6.276, -2.644, 7.024], [-3.562, -2.644, 7.024]]}}], "notes_on_the_results": {"notes": ["the sheet is chemically bound, by over 1 J/m², so mixed states may lie in its gap, and the barriers only say where the free sheet's edges would lie"]}, "run_times": ["starting structure from the learned potential PET-MAD, 2 runs (60 to 72 atoms): 61 to 63 s each on 16 vCPUs (AMD EPYC).", "r²SCAN+rVV10 relaxation in our DFT code, 2 runs (60 to 72 atoms): 317 to 476 s each on 16 vCPUs (AMD EPYC).", "r²SCAN+rVV10 single point in our DFT code (60 atoms): 99 s on 16 vCPUs (AMD EPYC).", "r²SCAN+rVV10 single points on the whole and its two parts in our DFT code, 2 runs (60 to 72 atoms): 145 to 183 s each on 16 vCPUs (AMD EPYC, Intel Xeon).", "r²SCAN+rVV10 single point in our DFT code (72 atoms): 81 s on 60 vCPUs (AMD EPYC)."]}